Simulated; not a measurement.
{"material": "Fm-3m TaN(100) on Pm-3m HoRh(100)", "family": "joints between two conductors", "design": {"substrate": "HoRh", "film": "TaN Fm-3m", "fit": 1}, "method": "One abrupt interface between two stoichiometric slabs in vacuum, at 0 K, with the film strained to the substrate. Indices are on the axes of each space group's standard setting. Each crystal was relaxed beforehand in r²SCAN+rVV10 in VASP. The learned potential PET-MAD ranked its faces and endings, and with D3 chose the arrangement, and but for magnetic metals and some other magnets set the film's thinning and inner displacements and each slab's far face, which DFT holds as they are. r²SCAN+rVV10 in our DFT code (PAW, 480 eV, dipole correction) relaxed up to 6 Å on each side of the interface, and the same atoms of each slab alone, for up to three pairs of endings. The values are those of the pair with the highest work of separation less the cost of its two cuts, which is the potential's less what the bare slabs gain in DFT.", "check_against_measurements": {"summary": "The works were compared with published values for 30 pairs. The 6 pairs of solid elements, whose values rest on estimated surface energies, were 0.27 J/m² off (root mean square), but the 24 of a metal on a carbide, nitride or boride, mostly measured as liquid drops and then raised by 28% (the median by which the solid metals' calculated surface energies exceed their liquids' measured surface tensions), were 1.3 J/m² too high on average, and their differences hardly beat predicting none (1.15 against 1.26 J/m²). The work functions of 41 faces, nearly all of elements, were 0.31 eV off, and 0.11 eV too low on average. Works between other compounds, and the distance, are unchecked. About a fifth of the library was added after this comparison: most of its magnets, ordered alloys and semimetals, every crystal of over 24 atoms, and those with Pr, Nd or a noble gas.", "properties": {"work of separation": {"bar": "missed, with an error in a change of 1.18 J/m², against a bar of 0.45 and 1.44 for predicting no change", "least_change_taken_as_resolved": "1.45 J/m²"}, "contact potential": {"bar": "missed, with an error in a change of 0.41 eV, against a bar of 0.30 and 0.82 for predicting no change", "least_change_taken_as_resolved": "0.45 eV"}}}, "known_limit": "Where our DFT code holds a lanthanide's 4f shell in the core, it uses pslibrary's PAW files with an added f projector. That projector was set by agreement with VASP, so a repeat in VASP isn't wholly independent.", "warnings": ["The 4f electrons of Ho are held in the core, as for a trivalent atom, by pslibrary's PAW files with an added f projector that was set by agreement with VASP.", "Nothing tests how far the two crystals would react in time, or whether this interface could be grown. Other faces, endings or oxygen contents can give very different values."], "substrate": {"formula": "HoRh", "space_group": "Pm-3m", "lattice_lengths_A": [3.374, 3.374, 3.374], "face": "(100)", "cells_in_the_ending": 1, "outer_planes_before_relaxing": "Ho, Rh at 1.7 Å", "on_the_relaxed_bare_face": "each element's outermost atom lies at a depth of 0.0 Å for Ho and 1.5 Å for Rh", "bare_work_function_eV": 3.59}, "film": {"formula": "TaN", "space_group": "Fm-3m", "lattice_lengths_A": [4.389, 4.389, 4.389], "face": "(100)", "cells_in_the_ending": 1, "outer_planes_before_relaxing": "TaN, TaN at 2.2 Å", "on_the_relaxed_bare_face": "each element's outermost atom lies at a depth of 0.0 Å for N and 0.4 Å for Ta", "note": "The lattice lengths are the unstrained crystal's, and the bare levels the strained film's.", "bare_work_function_eV": 3.31}, "fit": "5 cells of TaN(100) on 4 of HoRh(100), with [031] along [010], in 45.5 Å² and 92 atoms; the film is strained by −2.7% and −2.7% in the plane and +1.6% along its normal", "values": {"work_of_separation_J_per_m2": 2.97, "shortest_distance_across_A": 2.42, "contact_potential_eV": -0.28}, "standard_errors": {"work_of_separation_J_per_m2": 0.01, "contact_potential_eV": 0.28}, "definitions": {"work_of_separation_J_per_m2": "The energy to part the interface into two relaxed slabs, with the film still strained.", "shortest_distance_across_A": "The shortest distance between an atom of the substrate and one of the film.", "contact_potential_eV": "The film's work function less the substrate's, on the bare faces that join.", "standard_errors": "Rough allowances for tied endings, a field in a slab, charge in r²SCAN's bands or a semimetal's gap on the k-mesh. They aren't statistical, and leave out the method's own error."}, "search": ["the learned potential PET-MAD, with D3's dispersion, relaxed 32 placings of 2 pairs of endings, and has a work of separation of 2.11 J/m² for this one", "HoRh ends, before relaxing and in one cell of its face, in Ho, Rh at 1.7 Å", "TaN ends, before relaxing and in one cell of its face, in TaN, TaN at 2.2 Å", "the potential has no spin, and was given Y in place of Ho"], "other_endings": ["in the same DFT with HoRh ending in Rh, Ho at 1.7 Å, which ranks 0.02 J/m² behind: contact potential −0.84 eV and work of separation 2.95 J/m², with a bare work function of 4.15 eV for HoRh and Ta–Rh nearest across (its joined cell's furthest atom, of Ta, moved 1.01 Å)", "another pair of endings ties with the first, in this ranking or in the potential's alone, so its values could have come first"], "bonding": "shortest distance across 2.42 Å (N–Ho, the film's atom first); contacts within 1.17 times their covalent radii and 0.7 Å of both atoms' shortest: N–Ho 8.8 per nm² at 2.42 Å", "structure": {"cell_A": [[6.748, 0.0, 0.0], [0.0, 6.748, 0.0], [0.0, 0.0, 40.32]], "symbols": "Rh Ho Rh Ho Rh Ho Rh Ho Rh Ho Rh Ho Rh Ho Rh Ho Rh Ho Rh Ho Rh Ho Rh Ho Rh Ho Rh Ho Rh Ho Rh Ho Ta N Ta N Ta N Ta N Ta N Ta N Ta N Ta N Ta N Ta N Ta N Ta N Ta N Ta N Ta N Ta N Ta N Ta N Ta N Ta N Ta N Ta N Ta N Ta N Ta N Ta N Ta N Ta N Ta N Ta N", "substrate_atoms": 32, "positions_from_the_learned_potential_A": [[1.68, 1.68, 7.25], [6.74, 6.74, 8.58], [1.68, 1.69, 10.36], [0.0, 0.0, 12.0], [1.69, 1.69, 13.69], [0.02, 6.73, 15.41], [1.68, 1.69, 17.23], [0.37, 6.41, 18.9], [1.68, 5.05, 7.25], [6.74, 3.37, 8.58], [1.68, 5.06, 10.36], [0.0, 3.37, 12.0], [1.69, 5.06, 13.69], [6.73, 3.36, 15.42], [1.68, 5.07, 16.99], [6.37, 3.01, 18.91], [5.06, 1.68, 7.25], [3.37, 6.74, 8.58], [5.06, 1.69, 10.36], [3.37, 0.0, 12.0], [5.06, 1.69, 13.69], [3.39, 0.02, 15.42], [5.07, 1.68, 16.99], [3.72, 0.41, 18.91], [5.06, 5.05, 7.25], [3.37, 3.37, 8.58], [5.06, 5.06, 10.36], [3.37, 3.37, 12.0], [5.06, 5.06, 13.69], [3.36, 3.4, 15.43], [5.06, 5.07, 17.16], [2.97, 3.76, 18.92], [2.36, 3.73, 32.69], [3.03, 5.76, 33.07], [3.04, 5.77, 30.75], [2.36, 3.74, 30.47], [2.35, 3.74, 28.2], [3.02, 5.77, 28.5], [3.02, 5.76, 26.22], [2.35, 3.73, 25.87], [2.37, 3.73, 23.64], [3.01, 5.76, 23.99], [3.02, 5.71, 21.64], [2.38, 3.71, 21.37], [3.71, 1.03, 32.69], [4.38, 3.06, 33.07], [4.39, 3.07, 30.75], [3.71, 1.04, 30.47], [3.7, 1.04, 28.2], [4.37, 3.07, 28.5], [4.37, 3.06, 26.22], [3.69, 1.03, 25.87], [3.69, 1.02, 23.64], [4.37, 3.05, 23.99], [4.42, 3.05, 21.64], [3.69, 1.0, 21.37], [6.41, 2.38, 32.69], [0.33, 4.41, 33.07], [0.34, 4.42, 30.75], [6.41, 2.39, 30.47], [6.4, 2.39, 28.2], [0.32, 4.42, 28.5], [0.33, 4.41, 26.22], [6.4, 2.39, 25.87], [6.4, 2.4, 23.64], [0.33, 4.41, 23.99], [0.34, 4.45, 21.63], [6.42, 2.4, 21.37], [1.01, 6.43, 32.69], [1.68, 1.71, 33.07], [1.69, 1.72, 30.75], [1.01, 6.44, 30.47], [1.0, 6.44, 28.2], [1.67, 1.72, 28.5], [1.67, 1.71, 26.22], [0.99, 6.44, 25.87], [0.98, 6.44, 23.64], [1.67, 1.71, 23.94], [1.68, 1.7, 21.58], [0.98, 6.45, 21.37], [5.06, 5.08, 32.69], [5.73, 0.36, 33.07], [5.74, 0.37, 30.75], [5.06, 5.09, 30.47], [5.05, 5.09, 28.2], [5.72, 0.37, 28.5], [5.72, 0.37, 26.22], [5.04, 5.09, 25.88], [5.05, 5.08, 23.65], [5.72, 0.38, 23.99], [5.68, 0.36, 21.64], [5.05, 5.08, 21.29]], "relaxed_positions_A": [[1.68, 1.68, 7.25], [6.74, 6.74, 8.58], [1.68, 1.69, 10.36], [0.0, 0.0, 12.0], [1.69, 1.69, 13.69], [0.01, 6.74, 15.38], [1.69, 1.69, 17.14], [0.33, 6.39, 18.8], [1.68, 5.05, 7.25], [6.74, 3.37, 8.58], [1.68, 5.06, 10.36], [0.0, 3.37, 12.0], [1.69, 5.06, 13.69], [6.74, 3.36, 15.38], [1.69, 5.07, 16.93], [6.38, 3.03, 18.8], [5.06, 1.68, 7.25], [3.37, 6.74, 8.58], [5.06, 1.69, 10.36], [3.37, 0.0, 12.0], [5.06, 1.69, 13.69], [3.38, 0.01, 15.38], [5.06, 1.68, 16.93], [3.73, 0.34, 18.81], [5.06, 5.05, 7.25], [3.37, 3.37, 8.58], [5.06, 5.06, 10.36], [3.37, 3.37, 12.0], [5.06, 5.06, 13.69], [3.36, 3.38, 15.38], [5.06, 5.06, 17.06], [3.03, 3.73, 18.8], [2.4, 3.79, 33.14], [3.07, 5.82, 33.52], [3.07, 5.83, 31.2], [2.4, 3.8, 30.92], [2.39, 3.8, 28.64], [3.06, 5.83, 28.95], [3.06, 5.82, 26.62], [2.39, 3.8, 26.3], [2.38, 3.8, 23.88], [3.06, 5.82, 24.48], [3.03, 5.72, 21.6], [2.39, 3.72, 21.14], [3.75, 1.09, 33.14], [4.42, 3.12, 33.52], [4.42, 3.13, 31.2], [3.75, 1.1, 30.92], [3.74, 1.1, 28.64], [4.41, 3.13, 28.95], [4.41, 3.12, 26.62], [3.74, 1.1, 26.3], [3.73, 1.11, 23.87], [4.41, 3.12, 24.48], [4.41, 3.03, 21.6], [3.72, 1.0, 21.14], [6.44, 2.44, 33.14], [0.37, 4.47, 33.52], [0.37, 4.48, 31.2], [6.45, 2.45, 30.92], [6.43, 2.45, 28.64], [0.36, 4.48, 28.95], [0.36, 4.47, 26.62], [6.43, 2.45, 26.3], [6.44, 2.44, 23.87], [0.36, 4.47, 24.48], [0.35, 4.41, 21.6], [6.41, 2.39, 21.14], [1.05, 6.49, 33.14], [1.72, 1.77, 33.52], [1.72, 1.78, 31.2], [1.05, 6.5, 30.92], [1.04, 6.5, 28.64], [1.71, 1.78, 28.95], [1.71, 1.77, 26.62], [1.04, 6.5, 26.3], [1.04, 6.51, 23.87], [1.71, 1.77, 24.49], [1.69, 1.69, 21.55], [1.0, 6.42, 21.13], [5.1, 5.14, 33.14], [5.77, 0.42, 33.52], [5.77, 0.43, 31.2], [5.1, 5.15, 30.92], [5.08, 5.15, 28.64], [5.76, 0.43, 28.95], [5.76, 0.42, 26.62], [5.09, 5.15, 26.3], [5.09, 5.15, 23.87], [5.76, 0.42, 24.48], [5.72, 0.36, 21.6], [5.07, 5.08, 21.18]], "largest_force_eV_per_A": 0.075}, "run_times": ["structure search with the learned potential PET-MAD and D3 (92 atoms): 116 s on 16 vCPUs (AMD EPYC).", "r²SCAN+rVV10 relaxation of a slab in our DFT code, 6 runs (32 to 92 atoms): 44 to 1,226 s each on 16 vCPUs (AMD EPYC, Intel Xeon).", "r²SCAN+rVV10 single point of a slab in our DFT code, 5 runs (32 to 92 atoms): 29 to 307 s each on 16 vCPUs (AMD EPYC)."]}